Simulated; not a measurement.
{"material": "amorphous SiO₂/largely crystalline HfO₂ with an oxide layer of 75% Zr and 25% Pm", "family": "dipole layers between amorphous silica and largely crystalline hafnia", "design": {"dopant": "Zr", "codopant": "Pm", "share": 25}, "added_cations_1e14_per_cm2": {"Pm": 1.81, "Zr": 5.44}, "method": "Learned potentials made this structure. NEP89 quenched the two films, and PET-MAD relaxed them, and then, with every mass set to 25 u, melted the middle of the stack at 5000 K, held it at 3200 K for 4.5 ps, cooled it to 1400 K in 9 ps and then to 100 K, and relaxed it. r²SCAN in our DFT code at 500 eV (PAW, Γ point, dipole correction) then relaxed it for up to 12 steps, towards 0.12 eV/Å. Atoms tagged 0 stayed where the potentials put them, and those tagged 2 moved as one body. The undoped stacks' and crystalline oxides' values were calculated beforehand in our DFT code, with the same PAW files. A threshold shift is the vacuum step of a blank, which is the same stack with a layer of HfO₂, less this stack's. The learned potential is poor for open 4f shells, so it melted La in place of Pm, and only the DFT relaxation tells the two apart. There Pm is trivalent, with its 4f electrons held in the core, so their levels are left out of the gap.", "check_against_measurements": "This method missed its check: for six elements, differences between mean shifts were 0.32 V off, where 0.25 was allowed and predicting no change gives 0.44. That supports a large change's direction, and not its size. The other quantities are unchecked. No measured shift was compared for Pm. No measured shift was compared for Zr.", "limits": "There is no silicon channel, gate metal or fixed charge, and the layer was put at the interface by hand. The potentials have no explicit long-range electrostatics. PET-MAD's energies favour large dipoles more than r²SCAN's do, so it probably exaggerates differences between layers. The slab's free faces can set its gap. The melt's height is fixed by an assumed volume for each oxide, which the added thickness mostly repeats.", "note": "This is one small glass. Its step scatters from glass to glass by 0.6 to 1.2 V, depending on the layer, so only the mean of many is a prediction. A state's shares are as our DFT code divides it among the atoms, and another division would give other shares.", "caution": "Some of these results are doubtful; see the notes after them.", "zero_of_the_shifts": "The blank only adds HfO₂ to HfO₂, which should shift nothing, yet its vacuum step lies 0.26 ± 0.05 V from that of the stack with no layer, for an unknown cause. So the zero of these shifts is unsure by about that much, and those from the blank were mostly more negative than the measured ones. This layer's mean shift is negative from the blank and positive from the stack with no layer, so the calculation doesn't show which way it moves a threshold.", "threshold_shift_of_all_cells_V": {"mean": -0.224, "standard_error": 0.069, "cells": 126, "mean_from_the_stack_with_no_layer": 0.037}, "r2SCAN": {"vacuum_step_hafnia_less_silica_eV": -2.511, "slab_gap_eV": 3.485, "highest_filled_state_shares": {"O": 0.95, "Si": 0.02, "Hf": 0.0, "Zr": 0.02, "Pm": 0.0}, "lowest_empty_state_shares": {"O": 0.4, "Si": 0.0, "Hf": 0.6, "Zr": 0.01, "Pm": 0.0}, "threshold_shift_V": 1.595, "largest_force_left_eV_per_angstrom": 0.082, "dopants": {"Pm": {"effective_coordination_number": 5.38, "oxygen_bond_angstrom": 2.388, "share_of_its_oxygens_on_Si": 0.18, "share_of_its_oxygens_on_Hf": 0.64}, "Zr": {"effective_coordination_number": 5.03, "oxygen_bond_angstrom": 2.069, "share_of_its_oxygens_on_Si": 0.5, "share_of_its_oxygens_on_Hf": 0.43}}, "Si_O_Si_bridges": 41, "oxygens_on_one_Si": 14, "O_O_bonds": 0}, "structure_from_the_learned_potentials": {"cell_angstrom": [10.5, 10.5, 30.0], "elements": "O O O O O O O O O O Si O O Si O Si O Si Si Si O O Si O Si Si O O O O O O O O O Si Si Si Si O O O O Si Si Si Si O O O O O O Si O Si Si Si O Si Si O O O Si O O O O O O O O O Hf O O Hf O O O O Hf Hf O Hf Hf O O O O O O O Hf Hf Hf O O O Hf O O O O Hf O O O O O Hf Hf O O O O Hf O O O Hf Hf O O Hf Hf O O O Hf O Hf O O Hf Hf O Hf O Hf O O O O O O Zr O O Zr O O O Zr Pm O Zr O O Zr O O O Pm Zr O", "tags": "11111101011001100110110011000111111010000000110010101101010001010100000021221212222211112112111112211221111222121222221121212211222221111121221111111111111111111111111", "positions_angstrom": [[0.304, 4.754, 10.708], [6.293, 5.2, 15.907], [9.4, 10.011, 11.28], [1.279, 0.248, 10.524], [9.908, 1.591, 12.799], [9.967, 4.655, 13.28], [4.453, 9.65, 7.162], [0.074, 7.326, 13.476], [8.537, 1.467, 6.713], [8.958, 6.35, 11.669], [1.825, 4.268, 10.379], [7.376, 3.233, 5.4], [0.946, 4.693, 7.402], [5.382, 6.459, 15.304], [5.471, 8.678, 12.726], [6.876, 3.673, 9.323], [5.668, 2.308, 6.925], [4.992, 10.128, 12.222], [2.038, 0.142, 11.94], [7.638, 4.477, 6.441], [7.845, 4.447, 10.393], [6.933, 2.119, 9.822], [7.037, 1.801, 6.185], [3.736, 7.984, 9.221], [2.541, 3.007, 13.21], [10.33, 10.257, 9.954], [4.227, 7.091, 6.814], [0.634, 2.072, 6.993], [2.06, 8.692, 7.295], [8.856, 10.062, 14.028], [3.959, 3.169, 13.994], [2.961, 5.366, 9.702], [5.281, 0.792, 13.272], [2.431, 3.92, 11.854], [8.49, 6.27, 14.564], [10.15, 5.696, 7.426], [8.394, 0.134, 15.518], [1.544, 3.213, 7.731], [5.978, 0.838, 9.572], [6.539, 0.26, 5.808], [0.088, 8.867, 9.127], [5.784, 6.479, 8.79], [7.687, 3.846, 7.939], [4.573, 2.698, 8.051], [4.591, 7.319, 12.742], [4.259, 6.497, 9.716], [0.469, 8.68, 7.545], [9.09, 5.178, 6.3], [4.606, 6.619, 11.278], [5.279, 3.87, 8.966], [3.149, 7.599, 13.45], [10.352, 9.984, 6.77], [3.421, 9.844, 11.82], [9.818, 10.497, 12.79], [9.738, 0.863, 8.9], [9.453, 6.187, 13.241], [5.798, 6.813, 7.183], [9.272, 5.306, 10.452], [4.536, 1.378, 9.007], [9.944, 0.983, 7.3], [3.575, 8.362, 7.632], [5.406, 6.318, 13.712], [6.461, 5.6, 6.354], [3.968, 6.053, 15.971], [6.073, 9.755, 7.025], [1.232, 9.393, 19.483], [9.519, 5.755, 8.919], [6.605, 8.215, 6.873], [3.15, 3.108, 7.39], [6.627, 10.364, 8.44], [1.504, 2.949, 9.319], [10.481, 7.232, 7.028], [4.652, 1.334, 22.783], [2.31, 2.704, 20.395], [1.15, 8.056, 24.172], [1.147, 9.31, 22.589], [6.474, 10.466, 21.014], [6.399, 5.471, 23.072], [0.636, 1.296, 18.243], [1.152, 6.584, 22.784], [6.398, 4.096, 24.542], [8.146, 9.312, 22.589], [9.899, 5.473, 23.072], [4.652, 2.804, 24.174], [5.471, 9.566, 18.282], [1.173, 0.839, 20.122], [8.003, 4.188, 20.344], [8.146, 4.272, 18.311], [8.149, 6.587, 22.782], [2.71, 5.59, 20.988], [7.769, 1.408, 18.214], [1.153, 4.058, 22.592], [5.853, 6.39, 18.259], [2.921, 3.782, 16.926], [4.528, 2.662, 20.589], [8.059, 0.986, 20.125], [1.403, 7.741, 20.598], [2.901, 1.656, 24.6], [2.899, 4.097, 24.55], [1.267, 9.605, 15.809], [8.064, 8.289, 20.838], [9.895, 1.658, 24.599], [2.902, 6.908, 24.6], [6.513, 5.464, 20.966], [5.659, 2.894, 16.75], [4.749, 6.313, 19.987], [9.389, 2.605, 19.957], [6.399, 9.348, 24.547], [8.15, 1.339, 22.774], [4.65, 6.586, 22.78], [3.016, 0.21, 20.97], [9.897, 0.222, 23.073], [4.746, 4.63, 17.327], [6.398, 6.905, 24.599], [9.9, 6.907, 24.598], [4.656, 9.311, 22.587], [4.647, 4.059, 22.591], [2.899, 0.222, 23.072], [4.708, 1.232, 19.259], [8.581, 7.006, 17.598], [1.149, 1.334, 22.789], [1.149, 4.428, 20.31], [4.651, 8.056, 24.172], [9.883, 0.327, 20.983], [2.9, 9.349, 24.541], [8.15, 2.806, 24.168], [5.699, 0.989, 17.405], [6.724, 2.587, 20.651], [8.15, 4.064, 22.586], [6.404, 1.655, 24.597], [8.149, 8.056, 24.173], [9.898, 4.099, 24.543], [6.402, 0.219, 23.071], [6.073, 7.808, 15.888], [3.391, 5.907, 18.452], [1.842, 5.469, 17.368], [4.72, 9.65, 20.234], [4.79, 4.146, 19.427], [1.15, 2.807, 24.176], [6.845, 0.657, 15.641], [2.9, 5.469, 23.077], [9.895, 9.349, 24.544], [9.834, 5.052, 20.961], [6.095, 7.941, 20.325], [1.008, 6.559, 19.075], [9.435, 1.392, 15.882], [8.432, 9.418, 16.581], [1.528, 8.082, 14.512], [2.481, 1.508, 12.603], [9.609, 3.971, 16.126], [8.254, 5.463, 16.38], [7.489, 2.942, 14.156], [9.904, 7.727, 20.933], [5.806, 10.464, 10.879], [5.687, 2.221, 14.573], [2.09, 1.552, 16.141], [8.264, 9.414, 19.283], [9.528, 2.994, 14.168], [4.196, 0.879, 16.13], [1.08, 6.891, 16.155], [6.832, 8.152, 17.675], [0.641, 4.092, 18.381], [1.358, 2.976, 14.355], [3.515, 8.008, 20.297], [10.443, 8.66, 17.563], [9.479, 2.684, 17.781], [0.92, 9.914, 12.973]]}, "structure_after_r2SCAN": {"cell_angstrom": [10.5, 10.5, 30.0], "elements": "O O O O O O O O O O Si O O Si O Si O Si Si Si O O Si O Si Si O O O O O O O O O Si Si Si Si O O O O Si Si Si Si O O O O O O Si O Si Si Si O Si Si O O O Si O O O O O O O O O Hf O O Hf O O O O Hf Hf O Hf Hf O O O O O O O Hf Hf Hf O O O Hf O O O O Hf O O O O O Hf Hf O O O O Hf O O O Hf Hf O O Hf Hf O O O Hf O Hf O O Hf Hf O Hf O Hf O O O O O O Zr O O Zr O O O Zr Pm O Zr O O Zr O O O Pm Zr O", "tags": "11111101011001100110110011000111111010000000110010101101010001010100000021221212222211112112111112211221111222121222221121212211222221111121221111111111111111111111111", "positions_angstrom": [[0.333, 4.753, 10.682], [6.456, 4.947, 15.671], [9.478, 9.936, 11.238], [1.355, 0.219, 10.436], [10.109, 1.483, 12.695], [10.126, 4.587, 13.204], [4.453, 9.65, 7.162], [0.231, 7.247, 13.36], [8.537, 1.467, 6.713], [8.992, 6.309, 11.669], [1.848, 4.269, 10.348], [7.376, 3.233, 5.4], [0.946, 4.693, 7.402], [5.577, 6.259, 15.16], [5.61, 8.555, 12.622], [6.876, 3.673, 9.323], [5.668, 2.308, 6.925], [5.084, 9.999, 12.162], [2.171, 0.075, 11.812], [7.638, 4.477, 6.441], [7.859, 4.432, 10.392], [6.925, 2.122, 9.83], [7.037, 1.801, 6.185], [3.736, 7.984, 9.221], [2.702, 2.921, 13.091], [10.372, 10.258, 9.917], [4.227, 7.091, 6.814], [0.634, 2.072, 6.993], [2.06, 8.692, 7.295], [9.071, 9.898, 13.937], [4.16, 3.093, 13.806], [2.952, 5.366, 9.643], [5.344, 0.627, 13.254], [2.488, 3.902, 11.805], [8.67, 6.188, 14.532], [10.15, 5.696, 7.426], [8.623, -0.033, 15.414], [1.544, 3.213, 7.731], [5.978, 0.838, 9.572], [6.539, 0.26, 5.808], [0.088, 8.867, 9.127], [5.784, 6.479, 8.79], [7.687, 3.846, 7.939], [4.573, 2.698, 8.051], [4.737, 7.198, 12.661], [4.258, 6.477, 9.665], [0.469, 8.68, 7.545], [9.09, 5.178, 6.3], [4.642, 6.512, 11.216], [5.279, 3.87, 8.966], [3.334, 7.493, 13.43], [10.352, 9.984, 6.77], [3.519, 9.717, 11.741], [9.986, 10.395, 12.706], [9.738, 0.863, 8.9], [9.592, 6.117, 13.185], [5.798, 6.813, 7.183], [9.288, 5.28, 10.437], [4.536, 1.378, 9.007], [9.944, 0.983, 7.3], [3.575, 8.362, 7.632], [5.58, 6.169, 13.568], [6.461, 5.6, 6.354], [4.153, 5.878, 15.838], [6.073, 9.755, 7.025], [1.52, 9.213, 19.188], [9.519, 5.755, 8.919], [6.605, 8.215, 6.873], [3.15, 3.108, 7.39], [6.627, 10.364, 8.44], [1.504, 2.949, 9.319], [10.481, 7.232, 7.028], [4.991, 1.105, 22.528], [2.632, 2.512, 20.137], [1.488, 7.826, 23.917], [1.486, 9.08, 22.334], [6.777, 10.244, 20.775], [6.737, 5.241, 22.817], [0.962, 1.182, 17.989], [1.491, 6.354, 22.529], [6.737, 3.866, 24.287], [8.485, 9.082, 22.334], [10.238, 5.243, 22.817], [4.99, 2.574, 23.919], [5.706, 9.367, 18.028], [1.497, 0.658, 19.846], [8.329, 3.959, 20.128], [8.37, 4.065, 18.123], [8.488, 6.357, 22.527], [3.053, 5.392, 20.759], [8.04, 1.209, 18.018], [1.491, 3.828, 22.337], [6.11, 6.12, 17.995], [3.161, 3.554, 16.687], [4.874, 2.459, 20.382], [8.376, 0.757, 19.893], [1.747, 7.584, 20.315], [3.24, 1.427, 24.345], [3.238, 3.868, 24.295], [1.429, 9.528, 15.714], [8.412, 7.996, 20.6], [10.233, 1.428, 24.344], [3.24, 6.678, 24.345], [6.865, 5.294, 20.724], [5.933, 2.677, 16.56], [5.064, 6.091, 19.732], [9.687, 2.396, 19.708], [6.738, 9.118, 24.292], [8.489, 1.11, 22.518], [4.988, 6.356, 22.526], [3.314, -0.025, 20.721], [10.236, -0.008, 22.818], [4.974, 4.361, 17.124], [6.737, 6.675, 24.344], [10.238, 6.678, 24.343], [4.994, 9.081, 22.332], [4.985, 3.829, 22.336], [3.238, -0.008, 22.817], [5.025, 1.016, 19.078], [8.844, 6.824, 17.541], [1.487, 1.104, 22.534], [1.504, 4.247, 20.019], [4.99, 7.826, 23.917], [10.244, 0.157, 20.74], [3.238, 9.119, 24.286], [8.488, 2.576, 23.913], [5.917, 0.768, 17.176], [7.043, 2.374, 20.464], [8.488, 3.834, 22.331], [6.743, 1.425, 24.342], [8.487, 7.826, 23.918], [10.237, 3.869, 24.288], [6.74, -0.011, 22.816], [6.342, 7.56, 15.769], [3.623, 5.595, 18.291], [2.137, 5.317, 17.075], [5.036, 9.462, 19.977], [5.139, 3.923, 19.208], [1.488, 2.578, 23.921], [7.069, 0.465, 15.471], [3.239, 5.24, 22.822], [10.233, 9.119, 24.289], [10.18, 4.829, 20.71], [6.45, 7.731, 19.921], [1.316, 6.437, 18.801], [9.638, 1.259, 15.729], [8.704, 9.25, 16.475], [1.684, 8.041, 14.366], [2.657, 1.448, 12.424], [9.76, 3.851, 15.958], [8.398, 5.303, 16.291], [7.677, 2.778, 13.957], [10.256, 7.509, 20.717], [5.882, 10.428, 10.853], [5.863, 2.119, 14.409], [2.262, 1.35, 15.953], [8.622, 9.219, 19.125], [9.691, 2.892, 14.022], [4.369, 0.733, 15.99], [1.289, 6.806, 15.982], [7.099, 7.955, 17.547], [0.91, 3.959, 18.118], [1.554, 2.822, 14.269], [3.853, 7.798, 20.025], [10.693, 8.419, 17.393], [9.742, 2.512, 17.559], [1.088, 9.834, 12.872]]}, "notes_on_the_results": {"known_limit": "Where our DFT code holds a lanthanide's 4f shell in the core, it uses pslibrary's PAW files with an added f projector. That projector was set by agreement with VASP, so a repeat in VASP isn't wholly independent. "}, "run_times": ["melt and quench of 2 cells with the learned potential PET-MAD, 64 runs (167 atoms): 2,367 to 5,759 s each on 4 vCPUs (AMD EPYC, Intel Xeon).", "r²SCAN relaxation in our DFT code, 127 runs (167 atoms): 127 to 958 s each on 16 vCPUs (AMD EPYC, Intel Xeon).", "HSE06 single point in our DFT code, 4 runs (167 atoms): 510 to 1,216 s each on 16 vCPUs (AMD EPYC, Intel Xeon)."]}